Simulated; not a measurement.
{"formula": "BiAlSCl4", "space_group": "I-4", "property": "orbital make-up of the electronic states", "method": {"name": "r²SCAN+rVV10, with Löwdin's projections of the states", "program": "our DFT code", "known_error": "In our tests on 61 crystals, our DFT code and VASP agreed within 0.05 eV on a centre and 1 point on a share nine times in ten, but another choice of orbitals often changes a share by 10 to 60% of itself, and typically moves a centre by 0.1 eV, or by 0.3 for an early metal's d and 0.7 for a metal's p."}, "notes": ["Our DFT code projects the states on free atoms' orbitals, made orthogonal by Löwdin's method, and our own script averages over energy, so counts and shares are approximate.", "A shell's centre is the mean energy of the middle 80% of its filled states, over all its element's atoms, and its marks are the means around their 10% and 90% points. Its count includes its share of the bonds, so a formally empty shell has one too.", "Energies are from the valence-band top, and states are counted down to −17 eV. A shell may have gaps between its marks, so its centre is a mean and needn't be a level. Weight in a distant band can pull a mark far out, and the centre too.", "The shares of the highest filled and the lowest empty state are means over any states that are degenerate with them. Those within 0.3 eV can differ, since a flatter band nearby can outweigh that state.", "The rest of the states lies in shells that aren't named, such as most elements' outer s, or in no orbital, as between the atoms.", "These states are calculated without spin–orbit coupling, which would split Bi 6p.", "The remaining notes are on the crystal's structure and ground state.", "Without spin–orbit coupling, the gap in r²SCAN+rVV10 of a compound of Pb, Bi or Po can be far wider than the real one, as it is in PbTe and Bi₂Te₃.", "With spin–orbit coupling a gap in r²SCAN+rVV10 is usually too narrow, so it needn't be nearer the real one than the gap without."], "structure": {"cell": {"a": 11.78, "c": 11.016}, "sites": [["Bi", "8g", 0.0621, 0.1557, 0.1186], ["Al", "8g", 0.0712, 0.3036, 0.4649], ["S", "8g", 0.055, 0.141, 0.8741], ["Cl", "8g", 0.052, 0.1352, 0.3868], ["Cl", "8g", 0.0886, 0.6321, 0.5211], ["Cl", "8g", 0.106, 0.6537, 0.1809], ["Cl", "8g", 0.1807, 0.3027, 0.6213]], "relaxed_in": "r²SCAN+rVV10", "starting_structure": "a measured one from the Crystallography Open Database"}, "values": {"filled_shells": {"Bi 6s": {"electrons_per_atom": 1.9, "centre_eV": -9.15, "lower_mark_eV": -12.6, "upper_mark_eV": -3.0}, "Bi 6p": {"electrons_per_atom": 2.0, "centre_eV": null, "lower_mark_eV": null, "upper_mark_eV": -0.7}, "Al 3p": {"electrons_per_atom": 1.5, "centre_eV": null, "lower_mark_eV": null, "upper_mark_eV": -2.1}, "S 3p": {"electrons_per_atom": 4.5, "centre_eV": -1.32, "lower_mark_eV": -4.5, "upper_mark_eV": -0.1}, "Cl 3p": {"electrons_per_atom": 5.5, "centre_eV": -1.94, "lower_mark_eV": -3.9, "upper_mark_eV": -0.7}}, "shares_within_0.3_eV_of_the_valence_band_top_percent": {"S 3p": 68, "Cl 3p": 18, "Bi 6p": 7, "Bi 6s": 5, "the rest": 2}, "shares_within_0.3_eV_of_the_conduction_band_bottom_percent": {"Bi 6p": 69, "Cl 3p": 10, "S 3p": 8, "Al 3p": 1, "the rest": 12}, "shares_of_the_highest_filled_state_percent": {"S 3p": 67, "Cl 3p": 18, "Bi 6p": 8, "Bi 6s": 5, "the rest": 2}, "shares_of_the_lowest_empty_state_percent": {"Bi 6p": 70, "Cl 3p": 7, "S 3p": 7, "Al 3p": 1, "Bi 6s": 1, "the rest": 14}}, "ground_state": {"method": "r²SCAN+rVV10", "program": "our DFT code", "energy_above_hull_meV_per_atom": 6, "magnetic_order": "none"}, "notes_on_the_results": {"notes": ["Part of Bi 6p lies far down, among the s bands, which pull its lower mark down to −11.4 eV, and can pull its centre too, which comes out at −3.38 eV, so neither is given as a value.", "Part of Al 3p lies far down, among the s bands, which pull its lower mark down to −14.4 eV, and can pull its centre too, which comes out at −7.81 eV, so neither is given as a value."]}, "run_times": {"this_property": ["Our DFT code, r²SCAN+rVV10 single point with density of states (28 atoms, 3×3×3 k-mesh, 7×7×7 k-mesh for the density of states): 1.7 min on 16 vCPUs (AMD EPYC)."]}}